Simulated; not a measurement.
{"formula": "GaMo4Se8", "space_group": "F-43m", "property": "effective masses", "method": {"name": "r²SCAN without spin–orbit coupling or phonons, as the bare bands' conductivity masses, averaged over each edge's carriers at 300 K", "program": "The DFT code and BoltzTraP2 26.3.1"}, "notes": ["The distance to the next band is the least at one k-point, among the states within 0.1 eV of the edge.", "The masses are averaged over magnetic domains.", "A density-of-states mass is that of one band with both spins which would hold as many carriers.", "The moments are held in their order, which a real crystal may have lost at 300 K. Another order, even of nearly the same energy, can halve or double a heavy mass.", "The remaining notes are on the crystal's structure and ground state.", "r²SCAN can choose the wrong magnetic order, or give one to a crystal that really has none."], "caution": "Some of these results are doubtful; see the notes after them.", "structure": {"cell": {"a": 10.252}, "sites": [["Ga", "4a", 0, 0, 0], ["Mo", "16e", 0.4007, 0.4007, 0.4007], ["Se", "16e", 0.1361, 0.1361, 0.1361], ["Se", "16e", 0.6352, 0.6352, 0.6352]], "relaxed_in": "r²SCAN", "starting_structure": "a measured one from the Crystallography Open Database"}, "values": {"electron_mass_mₑ": 11, "electron_density_of_states_mass_mₑ": 3.3, "effective_density_of_conduction_states_at_300_K_per_cm3": 1.5e+20, "conduction_bottom_at": "Γ", "distance_to_the_next_conduction_band_of_its_spin_eV": 0.8, "distance_to_the_conduction_bottom_of_the_other_spin_eV": 0.75, "hole_mass_mₑ": 7.1, "hole_density_of_states_mass_mₑ": 7.7, "effective_density_of_valence_states_at_300_K_per_cm3": 5.4e+20, "valence_top_at": "X", "distance_to_the_next_valence_band_of_its_spin_eV": 0.0, "distance_to_the_valence_top_of_the_other_spin_eV": 0.08}, "ground_state": {"method": "r²SCAN", "program": "dft", "energy_above_hull_meV_per_atom": 13, "magnetic_order": "ferromagnetic", "kind_of_order_is_decided_in_this_method": false}, "notes_on_the_results": {"notes": ["The gap of these bands, 0.41 eV, is well under HSE06's, 1.04, but HSE06 can overstate the gaps of such compounds, so either may be the nearer.", "The real crystal may be a metal, without these band edges.", "The remaining notes are on the crystal's structure and ground state.", "The magnetic order is undecided, since the lowest states are too close to rank with confidence.", "A distortion to a lower symmetry strains the crystal by up to 1.2% and shifts atoms by up to 0.06 Å, which is averaged out in the structure that is given.", "In r²SCAN, a gap as narrow as this crystal's is often half the real one, or less."], "on_the_method": {"known_error": "We have no test on magnets or on bands as narrow as its electrons' and holes', whose masses depend strongly on the functional, and whose real carriers often hop as small polarons."}}, "run_times": {"this_property": ["r²SCAN single point with band energies, 5 runs (13 atoms, 5×5×5 k-mesh, spin-polarised): from 2.5 min (bands at 32 k-points) to 20 min (bands at 320 k-points) on 4 vCPUs (Intel Xeon), summing to 47 min.", "BoltzTraP2, band interpolation and Boltzmann transport (13 atoms, 6 bands, 258 irreducible k-points): 7 s on 4 vCPUs (AMD EPYC).", "Together these used 3.2 vCPU-hours."]}}